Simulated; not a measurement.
{"fragment": "Al(CH3CH(CH2)CH3)Cl2", "formula": "AlC4H9Cl2", "abbreviations": {"CH3CH(CH2)CH3": "isobutyl, C4H9"}, "face": "IrAl(110)", "about": "Part of a network of reactions for the thermal atomic layer deposition of IrAl on itself. The slab was cut from the crystal at rev-vdW-DF2's lattice (a = 3.006 Å), and is 6.5 Å thick, with its lowest 50% of atoms held and Al and Ir outermost. In rev-vdW-DF2 it had the lowest surface energy, by only 1 to 3%, of 8 endings of 5 low-index faces that aren't polar, each in its smallest cell, at chemical potentials midway between those of the film's equilibria with its two neighbouring solids. In rev-vdW-DF2's tests of this slab with Cl, CO and an adatom, a finer k-mesh than the energies' moved an energy of adsorption by up to 0.04 eV (2.2%), a wider cell (where the site was the same) by 0.02 eV (1.0%), and more held layers by 0.08 eV (4.1%), where the percentages are of those energies' mean size.", "method": "Plane-wave PAW DFT. rev-vdW-DF2 made the structures and vibrations, from starts that learned potentials proposed, and r²SCAN+rVV10, optB88-vdW and RPBE are single points on those structures. optB88-vdW is close kin to rev-vdW-DF2, so their agreement shows little, and RPBE has no dispersion, so it binds large fragments too weakly. A star marks what is adsorbed. Each fragment is alone in its cell on a clean face, where a film that grows is crowded and rough. Energies are electronic, with no zero-point energy unless they say so. The slab is Al32Ir32, with its lowest 32 atoms held, in a cell of 1.02 nm² by 25 Å, with a dipole correction. Its k-mesh is 2×2 shifted for structures and 3×3 for energies, which are extrapolated from a Gaussian smearing of 0.2 eV. Each energy had a search for lower electronic states. rev-vdW-DF2's also tested for a magnet, and the other methods have spin only where it found one. Free molecules and solids were relaxed in rev-vdW-DF2 too, in cells and meshes of their own, and each method has one cutoff for them and the slab. Atoms count as bonded within 1.22 times the sum of their covalent radii plus 0.1 Å, and hollows of different stacking aren't told apart. Wavenumbers are with the slab held still, so by the reduced mass the stretch of a bond to one of its atoms is too low, by up to about half where that atom is much the lighter.", "search": "The learned potential PET-MAD relaxed 112 starts, which were made by docking it at random sites. It then tried 96 changes to the lowest. Another learned potential relaxed 144 more starts. DFT relaxed 5 of the proposed structures.", "known_errors": ["Against 9 binding energies of H, O and small molecules on Ru, Rh and Ir, derived from measurements, the mean absolute error was 0.33 eV (29% of the mean size) in rev-vdW-DF2, 0.49 (43%) in r²SCAN+rVV10, 0.33 (29%) in optB88-vdW and 0.29 (25%) in RPBE. In rev-vdW-DF2, all of them were too strong. RPBE's error is mostly that of NH₃ and two alkanes, which it binds too weakly or not at all. In rev-vdW-DF2, 7 differences between them of over 0.2 eV (0.61 on average) were 25% off, and 100% had the right sign. So rev-vdW-DF2 missed our pass mark (0.2 eV and 25%, with differences under 50% off and 85% right in sign). Trends between faces are barely tested. No measured case had a halogen, a precursor or a large ligand, or was on Mo or a compound.", "In all 26 whole reactions that were checked against tabulated enthalpies (of metal halides, carbonyls and RuO₄), all four methods put the way from the gaseous precursor to the film too far uphill, by a mean 1.6 to 1.9 eV a molecule (47% to 57% of the mean size). Their spread doesn't show this error, and how it's shared among the steps is unknown.", "A random 75 early fragments were searched again, about three times as hard and from another seed. In rev-vdW-DF2 that found a state over 0.1 eV lower (3% of a mean formation energy) in 6 of them, by at most 0.8 eV. The larger ones among them had had about 50 to 65 starts on PET-MAD, where later ones have 112."], "first_starts_that_became_something_else_on_PET-MAD": {"AlCl2* + CH3CH(CH2)CH3*": 2, "Al(CH3CH(CH2)CH3)* + 2 Cl*": 2, "Al(CH3CH(CH2)CH3)Cl* + Cl*": 2}, "adsorption_energy_eV": {"reaction": "Al(CH3CH(CH2)CH3)Cl2(g) → Al(CH3CH(CH2)CH3)Cl2*", "rev-vdW-DF2": -2.16, "r²SCAN+rVV10": -2.39, "optB88-vdW": -2.21, "RPBE": -0.77, "range": "1.62 eV, 86% of their mean size (0.23 eV without RPBE)", "signs": "agree"}, "formation_energy_eV": {"reaction": "Al(solid) + 4 CH4(g) + 2 HCl(g) → Al(CH3CH(CH2)CH3)Cl2* + 4.5 H2(g)", "rev-vdW-DF2": -1.78, "r²SCAN+rVV10": -1.75, "optB88-vdW": -2.07, "RPBE": 0.28, "range": "2.35 eV, 160% of their mean size (0.32 eV without RPBE)", "signs": "differ, but only by RPBE's"}, "desorption": {"about": "Whole, by detailed balance with an ideal gas, assuming that every collision sticks with no barrier, on 15 sites a nm². It may react sooner. The adsorbate's atoms vibrate harmonically on a rigid slab, with imaginary modes and those under 50 cm⁻¹ raised to that, which understates the entropy of what is loosely bound.", "°C": [200, 300, 400], "rev-vdW-DF2_zero_point_change_on_adsorbing_eV": -0.01, "free_energy_of_adsorption_at_10_Pa_eV": {"rev-vdW-DF2": [-0.75, -0.47, -0.18], "r²SCAN+rVV10": [-0.98, -0.7, -0.41], "optB88-vdW": [-0.8, -0.51, -0.23], "RPBE": [0.64, 0.92, 1.21]}, "log10_rate_constant_per_s": {"rev-vdW-DF2": [-4.2, -0.3, 2.4], "r²SCAN+rVV10": [-6.7, -2.3, 0.6], "optB88-vdW": [-4.7, -0.7, 2.0], "RPBE": [10.6, 11.9, 12.8], "range": [17.3, 14.2, 12.2], "range_without_RPBE": [2.5, 2.0, 1.8]}}, "in_rev-vdW-DF2": {"bonded": "Al to 1 Al and 1 Ir; Cl to 1 Al; Cl to 1 Ir", "bonds_to_the_slab_Å": {"Al1–Ir(s)": [2.45], "Al1–Al(s)": [3.02], "Cl15–Al(s)": [2.46], "Cl16–Ir(s)": [2.59]}, "own_bonds_Å": {"Al1–C2": 1.98, "C2–C5": 1.54, "C5–C7": 1.53, "C5–C11": 1.53, "Al1–Cl15": 2.3, "Al1–Cl16": 2.34}, "bader_charge_e": -0.03, "bader_charges_e": {"Al1": 2.19, "C2": -0.66, "C5": 0.06, "C7": 0.02, "C11": 0.02, "Cl15": -0.85, "Cl16": -0.68}, "work_function_eV": {"clean": 5.22, "with_it": 5.1}, "d_band_centre_of_the_bonded_atoms_when_clean_eV": -1.69, "largest_move_of_a_slab_atom_Å": 0.23, "wavenumbers_cm-1": "33 41 58 73 76 88 132 137 149 165 192 219 238 266 303 329 349 378 425 629 652 797 895 930 938 987 1037 1128 1154 1179 1284 1291 1346 1363 1381 1425 1435 1445 1448 2627 2897 2916 2918 2946 2977 2985 2989 2992", "poses_and_their_eV_above_it_on_the_structures_mesh": [["Al to 1 Al and 1 Ir; Cl to 1 Al; Cl to 1 Ir", 0.0], ["Al to 1 Al and 1 Ir; Cl to 1 Al; Cl to 1 Ir", 0.1], ["Al to 1 Al and 1 Ir; Cl to 1 Al and 1 Ir; Cl to 1 Ir", 0.12]], "structure_Å": "Al1 0.00 0.00 2.19; C2 -0.10 -1.43 3.56; H3 -0.16 -0.98 4.56; H4 0.86 -1.96 3.50; C5 -1.27 -2.41 3.35; H6 -1.34 -2.65 2.25; C7 -2.61 -1.79 3.75; H8 -3.44 -2.49 3.57; H9 -2.61 -1.53 4.82; H10 -2.82 -0.86 3.19; C11 -1.04 -3.75 4.06; H12 -0.10 -4.21 3.72; H13 -1.86 -4.45 3.85; H14 -0.97 -3.60 5.15; Cl15 -1.35 1.80 2.66; Cl16 1.93 1.31 2.30; Al(s) -1.14 1.98 0.21; Ir(s) -0.19 -0.49 -0.20; Ir(s) 1.49 1.98 -0.16"}, "run_times": ["a search for a fragment's poses with the learned potential PET-MAD (80 atoms): 458 s on 16 vCPUs (AMD EPYC).", "relaxations with a learned potential, and not DFT (80 atoms): 25 s on one shared H100.", "rev-vdW-DF2 relaxation of a slab, 6 runs (64 to 80 atoms): 18 to 317 s each on 16 vCPUs (AMD EPYC).", "rev-vdW-DF2 single point on a slab, with a search for lower electronic states, 3 runs (64 to 80 atoms): 13 to 408 s each on 16 vCPUs (AMD EPYC, Intel Xeon).", "r²SCAN+rVV10 single point on a slab, with a search for lower electronic states, 2 runs (64 to 80 atoms): 79 to 130 s each on 16 vCPUs (AMD EPYC).", "optB88-vdW single point on a slab, with a search for lower electronic states, 2 runs (64 to 80 atoms): 30 to 112 s each on 16 vCPUs (AMD EPYC, Intel Xeon).", "RPBE single point on a slab, with a search for lower electronic states, 2 runs (64 to 80 atoms): 19 to 31 s each on 16 vCPUs (AMD EPYC).", "rev-vdW-DF2 force constants of an adsorbate by finite differences in the DFT code, 3 runs (80 atoms): 300 to 810 s each on 16 vCPUs (AMD EPYC, Intel Xeon)."]}